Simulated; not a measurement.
{"formula": "Sc5Cu4In", "space_group": "P4/mmm", "property": "Bader charges", "method": {"name": "r²SCAN, with Bader's analysis of the density", "program": "our DFT code", "known_error": "In our tests on over 100 crystals, our DFT code's and VASP's mean charges of an element differed by 0.01 e in the median, and by about 0.3 e at most, in perchlorates, where our DFT code's match a calculation with all the electrons."}, "notes": ["Sites are numbered by element in the order of the structure's list, and are given only where an element's atoms differ by 0.05 e or more.", "A Bader charge is not an oxidation state: in a salt it's usually smaller, and in an alloy it also counts how the atoms share the space.", "Our own script averages the atoms' charges, and gives any maximum of the density on a bond between two like atoms of a non-metal or metalloid to those atoms.", "Electrons between the atoms, as in an electride, count as an atom's unless the density has a maximum there."], "values": {"mean_charges_e": {"Sc": 1.47, "Cu": -1.53, "In": -1.25}, "charges_of_unlike_sites_e": {"Sc1": 1.5, "Sc2": 1.5, "Sc3": 1.43}, "mean_basin_volumes_Å3": {"Sc": 11.9, "Cu": 22.6, "In": 30.2}}, "structure": {"cell": {"a": 3.256, "c": 17.023}, "sites": [["Sc", "1a", 0, 0, 0], ["Sc", "2g", 0, 0, 0.1891], ["Sc", "2g", 0, 0, 0.3767], ["Cu", "2h", 0.5, 0.5, 0.0941], ["Cu", "2h", 0.5, 0.5, 0.2831], ["In", "1d", 0.5, 0.5, 0.5]], "relaxed_in": "r²SCAN", "starting_structure": "a calculated one from the Alexandria database"}, "ground_state": {"method": "r²SCAN", "program": "our DFT code", "energy_above_hull_meV_per_atom": 14, "magnetic_order": "none"}, "run_times": {"this_property": ["Our DFT code, r²SCAN single point with Bader charges (10 atoms, 484 k-points): 27 s on 4 vCPUs (AMD EPYC)."]}}